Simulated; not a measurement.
{"formula": "Cu2O", "space_group": "Imma", "property": "electric field gradients and quadrupole couplings", "method": {"name": "r²SCAN", "program": "dft", "known_error": "In our tests on 74 crystals, 83 quadrupole couplings of various elements lay typically 10% from the measured ones, and within 25% four times in five, though small ones can be far off."}, "notes": ["The gradients are for atoms at rest. Vzz is the tensor's principal value of largest size. A coupling is the size of eQVzz/h, for the isotope's tabulated quadrupole moment Q (Stone, IAEA, INDC(NDS)-0833, 2021). A site's number counts its element's sites in the structure's order.", "The remaining notes are on the crystal's structure and ground state.", "r²SCAN binds monovalent Cu in oxides too weakly against divalent Cu and the metal, by about 0.1 eV for each Cu atom in our test against measurement. So it makes Cu₂O unstable against CuO and Cu, though the real one is stable.", "r²SCAN puts Cu's and Ag's filled d levels too high, so such a compound's gap is typically 0.8 to 1.5 eV too narrow, and can close."], "caution": "Some of these results are doubtful; see the notes after them.", "values": {"sites": {"Cu1": {"Vzz_1e21_V_per_m2": -5.51, "asymmetry": 0.16, "Vzz_axis": "along b (towards a neighbouring O)", "isotope": "63Cu", "quadrupole_coupling_size_MHz": 29.3, "highest_NQR_line_MHz": 14.7}, "Cu2": {"Vzz_1e21_V_per_m2": -6.19, "asymmetry": 0.99, "isotope": "63Cu", "quadrupole_coupling_size_MHz": 32.9, "highest_NQR_line_MHz": 18.9}, "O": {"Vzz_1e21_V_per_m2": -7.58, "asymmetry": 0.32, "isotope": "17O", "quadrupole_coupling_size_MHz": 4.69, "highest_NQR_line_MHz": 1.38}}}, "structure": {"cell": {"a": 6.645, "b": 7.445, "c": 3.163}, "sites": [["Cu", "4a", 0, 0, 0], ["Cu", "4c", 0.25, 0.25, 0.25], ["O", "4e", 0, 0.25, 0.993]], "relaxed_in": "r²SCAN", "starting_structure": "a calculated one from the Open Quantum Materials Database"}, "ground_state": {"method": "r²SCAN", "program": "dft", "energy_above_hull_meV_per_atom": 148, "magnetic_order": "none"}, "notes_on_the_results": {"notes": ["By Löwdin's projections, Cu1's d orbitals hold 9.69 electrons, and dxy + dx²−y² − (dxz + dyz)/2 − dz² is +0.27, with z along the axis of Vzz; Cu2's d orbitals hold 9.66 electrons, and dxy + dx²−y² − (dxz + dyz)/2 − dz² is +0.29, with z along the axis of Vzz. These counts move charge from anions to cations, so they compare only between sites with like neighbours, and to about 0.03 electron. A positive imbalance makes Vzz more positive, but uneven p orbitals, which aren't counted, often outweigh it.", "At O, a coarser mesh of k-points may change the gradient by up to a quarter, or by 0.04 × 10²¹ V/m² where it is small.", "Where the asymmetry is near 1, Vzz's sign and axis say little.", "The remaining notes are on the crystal's structure and ground state.", "The crystal's relaxation began in space group Pnma with 12 atoms in the primitive cell, and ended within 0.03 Å of the higher symmetry of space group Imma.", "Another structure of this formula, a measured one (COD 9007497) in space group Pn-3m, lies 122 meV per atom below the crystal."]}, "run_times": {"this_property": ["r²SCAN single point with electric field gradients (6 atoms, 6,000 k-points): 18 s on 16 vCPUs (AMD EPYC).", "r²SCAN single point with electric field gradients (6 atoms, 2,400 k-points): 27 s on 4 vCPUs (AMD EPYC).", "r²SCAN single point (6 atoms, 1,152 k-points): 17 s on 4 vCPUs (AMD EPYC).", "Together these used 7.7 vCPU-minutes."]}}